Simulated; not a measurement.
{"material": "amorphous Si₆₀B₃₀Al₁₀ oxynitride with 17% N", "family": "silicate glasses and oxynitrides", "design": {"base": "Si", "second": "Al", "second_percent": 10, "third": "B", "third_percent": 30, "fourth": null, "fourth_percent": 0, "nitrogen": 17}, "nominal_atomic_percent": {"Al": 3.76, "B": 11.28, "N": 10.61, "O": 51.79, "Si": 22.56}, "method": "One cell of this glass, which learned potentials quenched from the melt and DFT then relaxed. One cell's values scatter about the glass's. Springs kept the hot anions from pairing. So fast a quench leaves more disorder than a real glass has, and the composition may really crystallise or unmix. VASP then calculated the cells in r²SCAN+rVV10 at one k-point, without spin. A cell counts as relaxed if no force is over 0.15 eV/Å. A learned potential proposes how the ions follow a strain or a field, and directions in which it slides are pinned. That can leave one cell's modulus a fifth too high. The moduli are Voigt's averages, an upper bound. Neighbours are counted within 1.32 times the cation's usual distance to its three nearest anions, and their means are over the cations. The mean bond length averages each kind of bond's median. The formation energy is from the elements' crystals and molecules, whose runs had their own cutoff and k-meshes, with no correction. The electrons' responses are plain r²SCAN's. The spectrum is of independent electrons on a finer mesh, with the empty bands raised by HSE06's shift. Tauc's line is fitted where α is 30,000 to 200,000 per cm, and no gap is given where it ends well below the cells' lowest transitions. The index is at 633 nm, from ε∞ in a finite field, with that spectrum's dispersion.", "check_against_measurements": {"summary": "Against measurements on dense films and bulk glasses of oxides and oxynitrides, this method's mean error, and its root-mean-square error in a change, were: density 1% low and 5% (45 cases); Young's modulus 18% low and 21% (29 cases); index 1% high and 3% (34 cases); dielectric constant κ 3% low and 37% (76 cases); Tauc gap 13% low and 23% (31 cases, and 1 with no value). Over amorphous materials of all sorts, they were 1% high and 2% for 50 bond lengths, and 1% high and 13% for 53 coordination numbers. No formation energy or thermal conductivity was compared.", "properties": {"density": {"bar": "met", "least_change_taken_as_resolved": "12%"}, "Young's modulus": {"bar": "missed, with an error in a change of 21% (23% among films), against a bar of 11% and 64% for predicting no change", "least_change_taken_as_resolved": "26%"}, "refractive index": {"bar": "missed, with an error in a change of 4.1% among films, against a bar of 3.5% and 19% for predicting no change", "least_change_taken_as_resolved": "7%"}, "dielectric constant κ": {"bar": "missed, with an error in a change of 37% (45% among films), against a bar of 15% and 90% for predicting no change", "least_change_taken_as_resolved": "45%"}, "Tauc gap": {"bar": "missed, with an error in a change of 23%, against a bar of 9% and 39% for predicting no change", "least_change_taken_as_resolved": "26%"}, "mean bond length": {"bar": "missed, with an error in a change of 2.7% among films, against a bar of 2% and 22% for predicting no change", "least_change_taken_as_resolved": "4%"}, "mean coordination number": {"bar": "missed, with an error in a change of 13% (15% among films), against a bar of 10% and 69% for predicting no change", "least_change_taken_as_resolved": "17%"}}}, "caution": "Some of these results are doubtful; see the notes after them.", "atoms_in_the_cell": {"Al": 4, "B": 11, "N": 11, "O": 52, "Si": 23}, "density_g_per_cm3": 2.347, "youngs_modulus_gpa": 85.91, "mean_coordination": 3.684, "mean_bond_length_angstrom": 1.592, "formation_energy_ev_per_atom": -2.498, "static_dielectric_constant": 4.811, "refractive_index": 1.577, "tauc_gap_ev": 6.246, "bulk_modulus_gpa": 61.834, "shear_modulus_gpa": 33.864, "electronic_dielectric_constant": 2.45, "hse06_gap_between_levels_at_gamma_ev": 5.052, "failures": [], "structure_from_the_learned_potential": {"cubic_cell_side_angstrom": 10.935, "positions_angstrom": {"Al": [[6.675, 9.238, 4.019], [5.417, 4.904, 5.924], [3.467, 6.506, 0.73], [6.691, 10.57, 0.101]], "B": [[9.112, 7.815, 2.858], [0.077, 10.124, 0.369], [8.491, 3.51, 2.38], [8.495, 3.429, 7.865], [2.726, 9.377, 2.925], [3.594, 4.22, 7.623], [3.838, 5.87, 9.38], [10.448, 3.934, 3.717], [6.27, 6.715, 7.82], [4.444, 3.921, 3.685], [8.378, 5.858, 1.418]], "N": [[5.896, 8.095, 8.004], [7.584, 0.986, 10.204], [4.541, 3.573, 6.783], [10.107, 1.765, 0.537], [3.084, 3.803, 3.136], [9.327, 3.045, 3.465], [4.98, 5.162, 4.207], [2.085, 2.673, 0.704], [8.46, 1.999, 7.75], [4.125, 7.113, 10.038], [1.95, 5.532, 1.128]], "O": [[9.652, 0.324, 3.55], [3.014, 9.854, 4.185], [6.983, 10.587, 8.021], [6.594, 5.968, 8.948], [0.016, 8.323, 7.955], [1.671, 10.334, 8.568], [7.526, 1.427, 4.559], [0.34, 4.87, 7.39], [9.772, 6.621, 6.27], [3.623, 9.674, 1.941], [6.211, 8.971, 10.584], [4.163, 9.783, 9.188], [3.495, 4.816, 10.27], [10.266, 7.574, 3.513], [6.079, 7.718, 3.581], [10.638, 4.559, 4.901], [10.184, 10.826, 7.735], [0.854, 4.219, 9.844], [5.249, 1.127, 5.784], [1.666, 8.551, 2.679], [0.198, 2.319, 7.994], [3.276, 9.377, 6.764], [8.57, 7.149, 1.842], [1.14, 0.022, 0.506], [8.31, 4.017, 9.076], [3.825, 5.55, 8.036], [8.795, 4.179, 6.746], [10.048, 1.616, 5.678], [6.372, 6.133, 6.6], [10.575, 9.648, 10.113], [5.732, 10.865, 3.432], [5.868, 1.937, 8.301], [7.791, 2.734, 1.501], [10.301, 9.662, 1.492], [6.705, 9.52, 5.673], [3.868, 7.515, 4.925], [1.329, 8.238, 5.271], [3.537, 0.963, 7.652], [1.154, 1.561, 2.64], [5.333, 0.375, 0.825], [0.414, 4.161, 2.732], [8.082, 5.622, 0.134], [8.446, 4.889, 2.351], [1.631, 6.187, 3.791], [2.501, 3.523, 7.997], [5.343, 2.812, 3.809], [3.708, 1.272, 2.661], [7.99, 0.049, 1.461], [8.381, 9.058, 3.177], [4.106, 6.803, 2.264], [8.444, 8.568, 7.317], [9.19, 6.541, 8.846]], "Si": [[9.129, 1.628, 4.355], [4.764, 6.8, 3.726], [8.063, 5.575, 9.479], [2.043, 4.236, 0.019], [2.895, 8.731, 5.37], [6.963, 9.202, 7.214], [10.096, 5.049, 6.313], [0.94, 3.706, 8.318], [5.1, 8.471, 9.505], [0.715, 1.555, 1.008], [9.598, 7.52, 7.611], [0.923, 7.632, 3.82], [4.76, 1.898, 7.129], [0.17, 9.803, 8.587], [5.929, 1.405, 4.371], [7.25, 1.144, 8.591], [4.564, 0.048, 2.133], [2.563, 2.35, 2.352], [3.187, 10.367, 8.049], [9.984, 1.418, 7.289], [1.825, 5.001, 2.724], [8.505, 1.584, 0.542], [9.159, 10.332, 2.372]]}}, "structure_relaxed_by_dft": {"cubic_cell_side_angstrom": 10.956, "positions_angstrom": {"Al": [[6.673, 9.258, 4.019], [5.441, 4.915, 5.933], [3.485, 6.458, 0.71], [6.71, 10.593, 0.104]], "B": [[9.128, 7.837, 2.876], [0.075, 10.142, 0.373], [8.502, 3.512, 2.391], [8.51, 3.434, 7.891], [2.732, 9.399, 2.927], [3.611, 4.224, 7.648], [3.852, 5.897, 9.396], [10.462, 3.943, 3.728], [6.279, 6.734, 7.837], [4.445, 3.936, 3.696], [8.384, 5.87, 1.428]], "N": [[5.906, 8.116, 8.018], [7.598, 0.993, 10.224], [4.55, 3.581, 6.792], [10.125, 1.736, 0.564], [3.081, 3.815, 3.145], [9.34, 3.055, 3.477], [4.993, 5.172, 4.218], [2.078, 2.679, 0.712], [8.477, 2.001, 7.765], [4.146, 7.131, 10.061], [1.94, 5.538, 1.129]], "O": [[9.665, 0.325, 3.541], [3.028, 9.872, 4.191], [6.993, 10.611, 8.035], [6.602, 5.995, 8.976], [0.004, 8.342, 7.97], [1.678, 10.343, 8.568], [7.542, 1.427, 4.551], [0.363, 4.883, 7.399], [9.8, 6.634, 6.28], [3.638, 9.696, 1.948], [6.233, 8.995, 10.605], [4.175, 9.802, 9.203], [3.498, 4.855, 10.319], [10.283, 7.625, 3.533], [6.081, 7.74, 3.568], [10.66, 4.563, 4.915], [10.208, 10.855, 7.746], [0.856, 4.213, 9.858], [5.28, 1.132, 5.804], [1.665, 8.579, 2.684], [0.195, 2.335, 7.989], [3.299, 9.394, 6.772], [8.598, 7.156, 1.864], [1.148, 0.009, 0.534], [8.309, 4.025, 9.1], [3.84, 5.556, 8.059], [8.836, 4.189, 6.782], [10.064, 1.61, 5.679], [6.386, 6.141, 6.62], [10.601, 9.685, 10.127], [5.734, 10.892, 3.443], [5.884, 1.948, 8.317], [7.806, 2.727, 1.512], [10.305, 9.673, 1.486], [6.718, 9.538, 5.673], [3.877, 7.528, 4.919], [1.34, 8.261, 5.281], [3.555, 0.959, 7.66], [1.164, 1.561, 2.659], [5.356, 0.377, 0.832], [0.409, 4.169, 2.742], [8.111, 5.647, 0.136], [8.44, 4.895, 2.362], [1.623, 6.208, 3.789], [2.515, 3.528, 8.025], [5.346, 2.82, 3.828], [3.72, 1.285, 2.649], [8.0, 0.044, 1.46], [8.386, 9.079, 3.185], [4.111, 6.777, 2.253], [8.45, 8.581, 7.324], [9.199, 6.543, 8.847]], "Si": [[9.148, 1.63, 4.352], [4.771, 6.804, 3.717], [8.069, 5.588, 9.502], [2.031, 4.24, 0.026], [2.911, 8.747, 5.378], [6.968, 9.222, 7.222], [10.129, 5.06, 6.328], [0.95, 3.713, 8.328], [5.118, 8.492, 9.528], [0.718, 1.546, 1.025], [9.607, 7.534, 7.62], [0.924, 7.657, 3.829], [4.774, 1.905, 7.143], [0.169, 9.825, 8.597], [5.942, 1.414, 4.382], [7.268, 1.148, 8.609], [4.574, 0.054, 2.135], [2.567, 2.36, 2.361], [3.2, 10.383, 8.06], [9.999, 1.425, 7.291], [1.818, 5.014, 2.727], [8.517, 1.579, 0.548], [9.17, 10.344, 2.373]]}}, "notes_on_the_results": {"known_limit": "Over the 6 cells of amorphous Si₆₀B₃₀Al₁₀ oxynitride with 17% N, 4 of the 68 B atoms have only two neighbours. The learned potential's fast quench often leaves such atoms, so boron's coordination here, and the properties that depend on it, needn't be a real glass's."}, "run_times": ["melt and quench on the learned potential PET-MAD-S 1.6 (with VASP's single points, to correct its pressure), 6 runs (96 to 101 atoms): 5,562 to 8,901 s each on 4 vCPUs (AMD EPYC, Intel Xeon).", "r²SCAN+rVV10 relaxation in VASP, 6 runs (96 to 101 atoms): 171 to 415 s each on 16 vCPUs (AMD EPYC, Intel Xeon).", "r²SCAN response to a field in VASP, 4 runs (96 to 101 atoms): 456 to 1,747 s each on 16 vCPUs (AMD EPYC, Intel Xeon).", "r²SCAN response to a field in VASP (again, by damped steps, as the Born charges had missed their sum rule), 2 runs (101 atoms): 1,182 to 2,416 s each on 16 vCPUs (AMD EPYC).", "r²SCAN+rVV10 force constants in VASP, 4 runs (96 to 101 atoms): 378 to 687 s each on 16 vCPUs (AMD EPYC).", "r²SCAN+rVV10 elastic constants in VASP, 6 runs (96 to 101 atoms): 683 to 1,317 s each on 16 vCPUs (AMD EPYC, Intel Xeon).", "HSE06 levels in VASP, 4 runs (96 to 101 atoms): 100 to 133 s each on 16 vCPUs (AMD EPYC).", "r²SCAN optical spectrum in VASP, 4 runs (96 to 101 atoms): 382 to 510 s each on 16 vCPUs (AMD EPYC, Intel Xeon)."]}